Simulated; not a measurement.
{"formula": "K3Li2ScF9", "space_group": "P-3m1", "property": "magnetic ground state among collinear orders", "method": {"name": "r²SCAN", "program": "dft", "known_error": "On oxides and halides that come out as metals without a U in our tests, it told rightly whether a magnet has a net moment or is an antiferromagnet in 25 of 44, and gave moments to 32 of 38 that have no magnetic order. Its competing phases and elements may have used any of our builds. Put on one zero, their energies agreed within 0.13 meV per atom in nine of ten, but about one magnetic run in fifty ended in another state."}, "notes": ["The moments are spins alone, and a site's is that within a sphere whose radius is about 0.4 of its atom's shortest bond.", "A label such as F1 counts that element's sites, in the structure's order.", "r²SCAN can give a metal moments that are too large, or that the real one lacks, and can choose the wrong order."], "caution": "Some of these results are doubtful; see the notes after them.", "values": {"magnetic_order": "ferromagnetic", "kind_of_order_is_decided_in_this_method": false, "net_moment_μB_per_formula_unit": 1.0, "magnetisation_T": 0.059, "site_moments_μB": {"F1": 0.33}, "spin_polarisation_at_fermi_level_percent": -100, "whole_band_gap_of_the_insulating_spin_eV": 7.79, "list_of_orders": [{"order": "parallel spins", "energy_meV_per_magnetic_atom": 0}, {"order": "spins opposed in none of the F1–F1 pairs at 2.81 Å, none at 4.87 Å and all at 7.17 Å", "energy_meV_per_magnetic_atom": 0.0}, {"order": "spins opposed in 2/3 of the F1–F1 pairs at 2.81 Å, 2/3 at 4.87 Å and all at 7.17 Å (0.2 μB on F)", "energy_meV_per_magnetic_atom": 28}, {"order": "parallel spins on F1 (0.2 μB on F)", "energy_meV_per_magnetic_atom": 28}]}, "structure": {"cell": {"a": 5.626, "c": 7.172}, "sites": [["K", "1a", 0, 0, 0], ["K", "2d", "1/3", "2/3", 0.3161], ["Li", "2d", "1/3", "2/3", 0.8149], ["Sc", "1b", 0, 0, 0.5], ["F", "3e", 0.5, 0, 0], ["F", "6i", 0.1666, 0.8334, 0.6637]], "relaxed_in": "r²SCAN", "starting_structure": "a calculated one from the Alexandria database"}, "ground_state": {"method": "r²SCAN", "program": "dft", "energy_above_hull_meV_per_atom": 34}, "notes_on_the_results": {"notes": ["By their coarse meshes of k-points, the list's energies can be several meV off.", "The polarisation is averaged over about 0.1 eV, and is negative since it favours the minority spin.", "The magnetic order is undecided, since the lowest states are too close to rank with confidence. One of them has opposed spins and no net moment, and the values are for another.", "This is the lowest state found from seven collinear starts. The list's distances and energies, per magnetic atom, are from rougher runs with fewer k-points, on the structure relaxed from parallel spins. With the full k-points, and relaxed only where that promised a gain, the best other state lies within 0.1 meV per magnetic atom of it. The list leaves out further states, from +29 up. The atoms that count as magnetic here are 1/3 of the F.", "The ground state's Fermi level lies about 0.2 eV below a gap of about 7.2 eV, with 1 hole between them for every 15 atoms. It is a half-metal, with its gap in the majority spin. The crystal's carriers and moments are those of holes in its anions' p bands. A functional without exact exchange spreads such holes too far, and so can a hybrid on the same symmetric structure. A real crystal would probably trap them, on single anions or in bonds between two, and not be a magnetic metal."]}}